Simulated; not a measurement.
{"formula": "Rb2UAs2S6", "space_group": "C2/m", "property": "spin–orbit splittings at the band edges", "method": {"name": "r²SCAN with spin–orbit coupling", "program": "dft", "known_error": "In our tests on 11 semiconductors with no atom heavier than tellurium, r²SCAN's split-off energies were typically 5% under the measured ones (in Carrier and Wei, arXiv:cond-mat/0403409), while its gaps are usually too narrow, and its spin splittings have had only one test against measurement (Sakano et al., arXiv:1205.3005)."}, "notes": ["The bands, and so the gap, were made self-consistent with spin–orbit coupling, with no atom moved.", "The crystal has an inversion, which with time reversal keeps every level twofold, so no band's spins are split.", "Coordinates of k are in the reciprocal axes of the conventional cell.", "The remaining notes are on the crystal's structure and ground state.", "With spin–orbit coupling a gap in r²SCAN+rVV10 is usually too narrow, so it needn't be nearer the real one than the gap without."], "caution": "The crystal's structure or ground state is in some doubt; see the notes after the results.", "values": {"r²SCAN_gap_without_the_coupling_eV": 0.93, "r²SCAN_gap_with_the_coupling_eV": 0.72, "valence_top_at": "zone-boundary point k = (0.5, 0.5, 0)", "conduction_bottom_at": "zone-boundary point k = (0.5, 0.5, −0.5)", "valence_spin_splitting_meV": 0, "valence_spin_splitting_coefficient_α_eV_Å": 0, "conduction_spin_splitting_meV": 0, "conduction_spin_splitting_coefficient_α_eV_Å": 0}, "structure": {"cell": {"a": 14.497, "b": 6.959, "c": 6.992, "beta": 113.45}, "sites": [["Rb", "4i", 0.2548, 0, 0.7769], ["U", "2a", 0, 0, 0], ["As", "4i", 0.4686, 0, 0.6413], ["S", "4i", 0.1687, 0, 0.2604], ["S", "8j", 0.0713, 0.262, 0.8175]], "relaxed_in": "r²SCAN+rVV10", "starting_structure": "a calculated one from the Alexandria database"}, "ground_state": {"method": "r²SCAN+rVV10", "program": "dft", "energy_above_hull_meV_per_atom": 94, "magnetic_order": "none"}, "notes_on_the_results": {"notes": ["Without the coupling, neither edge is a threefold level that lies clear of the other bands, so no split-off energy is given.", "The remaining notes are on the crystal's structure and ground state.", "At its size, the gap in r²SCAN+rVV10 is typically 20 to 40% too narrow, by our tests, and can be under half the real one."]}, "run_times": {"this_property": ["r²SCAN single point, 2 runs (11 atoms): 12 s (32 k-points) and 26 s (128 k-points) on 4 vCPUs (Intel Xeon).", "r²SCAN single point with band energies, 2 runs (11 atoms, 75 k-points): 14 s (bands at 45 k-points) and 24 s (bands at 130 k-points) on 16 vCPUs (Intel Xeon).", "r²SCAN single point with band energies (11 atoms, 75 k-points, bands at 15 k-points): 26 s on 4 vCPUs (Intel Xeon).", "r²SCAN+SOC single point with band energies (11 atoms, 48 k-points, with a search for the band edges over many further k-points): 22 s on 16 vCPUs (Intel Xeon).", "Together these used 20 vCPU-minutes."]}}